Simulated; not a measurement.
{"material": "Pmc2₁ ScAlN₂(010) on Fm-3m Ni(110)", "what": "A dielectric film's permittivity, and the inverse capacitance of its ideal interface, calculated in r²SCAN+rVV10", "check_against_measurements": "The interface capacitance from this method failed its check against measurements, so it is only an ideal, abrupt interface's and shouldn't be taken for a real device's. On six measured capacitors it did worse than guessing, being about 60 m²/F too low for two of amorphous Al₂O₃, for which sapphire stood in, and from 7 too low to 9 too high for the others. The permittivities were far better than guessing, but also missed the bars that were set beforehand: the static one through a few crystals with soft modes, and the electronic one narrowly.", "cell": {"method": "Both lattices are from r²SCAN+rVV10 in VASP, and the electrode is strained to fit the film. This is the pair's smallest fit, whose faces needn't be those that would grow. The learned potential PET-MAD, with D3's dispersion, relaxed 32 placings and chose the endings and how the two lie. The potential has no spin, so it held the electrode rigid, with stand-ins for any Fe or Co. r²SCAN+rVV10 in our DFT code then relaxed the stack to 0.01 eV/Å, within any symmetry that it nearly had, and with the electrode's last 3 Å held where that potential left it. In DFT the electrode started as a ferromagnet. It wasn't searched for unstable modes, and nothing tests whether the two would react.", "film": {"bulk_lattice_lengths_A": [3.322, 5.916, 4.934], "atoms": 32, "thickness_between_outer_atoms_A": 21.6, "plane_at_the_interface_before_relaxing": "1 N and 1 Sc"}, "electrode": {"bulk_lattice_lengths_A": [3.469, 3.469, 3.469], "atoms": 16, "thickness_between_outer_atoms_A": 8.8, "plane_at_the_interface_before_relaxing": "2 Ni", "strain_in_the_plane": "+0.6% and −4.2%"}, "shortest_distance_across": "2.11 Å, from the electrode's Ni to the film's N"}, "warnings": ["The film is one ordered cell that stands in for an alloy, and its face is named on that cell's axes."], "with_frozen_ions": {"method": "r²SCAN+rVV10, with electrons and then holes drawn in by a charged sheet over the film. The ions are frozen.", "program": "our DFT code", "no_value": "The gate changed the filling of the film's own levels by more than our limit, which is 2% of the added carriers, with both electrons and holes. That says nothing of a real stack's leakage, since this functional's gaps are too narrow and the levels may belong to the film's cut faces."}, "bulk_crystal": {"method": "The dielectric response of the film's bulk crystal in r²SCAN+rVV10, along the film's normal, at 0 K and in a fixed cell", "program": "our DFT code", "known_error": "Against measurements, the electronic value was 5% too high on average (41 crystals). The static one was a median of 5% off (43), but up to 60% too high where a mode is soft, and over three times too high in rutile.", "pressure_at_this_lattice_GPa": -0.7, "static_permittivity": 9.84, "electronic_permittivity": 5.24}, "structure": {"about": "As relaxed above. The first 32 atoms are the film's.", "cell_in_the_plane_A": [[3.322, 0.0], [0.0, 4.934]], "symbols": "Sc N Al N N Al N Sc Sc N Al N N Al N Sc Sc N Al N N Al N Sc Sc N Al N N Al N Sc Ni Ni Ni Ni Ni Ni Ni Ni Ni Ni Ni Ni Ni Ni Ni Ni", "positions_A": "3.33 4.85 38.11; 3.33 2.81 38.07; 1.67 2.37 37.23; 1.67 0.44 37.09; 1.67 2.91 35.42; 1.67 4.78 35.30; 3.33 0.26 34.39; 3.33 2.42 34.35; 0.01 -0.05 32.27; 0.01 2.73 32.23; 1.67 2.32 31.30; 1.67 0.44 31.19; 1.67 2.91 29.53; 1.67 4.79 29.41; 0.01 0.26 28.49; 0.01 2.41 28.44; 0.01 -0.05 26.37; 0.01 2.72 26.33; 1.67 2.32 25.40; 1.67 0.44 25.28; 1.67 2.91 23.63; 1.67 4.79 23.51; 0.01 0.25 22.57; 0.01 2.41 22.56; 0.01 -0.05 20.44; 0.01 2.72 20.46; 1.67 2.32 19.55; 1.67 0.45 19.33; 1.67 2.93 17.82; 1.67 4.78 17.52; 0.01 0.20 16.55; 0.01 2.39 16.80; 1.67 2.52 6.00; 0.01 1.29 7.25; 1.67 2.52 8.50; 0.01 1.29 9.76; 1.67 2.52 11.01; 0.01 1.31 12.27; 1.67 2.53 13.58; 0.01 1.20 14.69; 1.67 0.05 6.00; 0.01 3.75 7.25; 1.67 0.05 8.50; 0.01 3.75 9.76; 1.67 0.06 11.00; 0.01 3.74 12.29; 1.67 0.05 13.44; 0.01 3.85 14.76"}, "run_times": ["structure search with the learned potential PET-MAD and D3 (48 atoms): 78 s on 16 vCPUs (Intel Xeon).", "r²SCAN+rVV10 relaxation of the stack in our DFT code (48 atoms): 196 s on 16 vCPUs (AMD EPYC).", "r²SCAN+rVV10 gating of the stack with frozen ions in our DFT code, 2 runs (48 atoms): 356 to 380 s each on 16 vCPUs (AMD EPYC).", "r²SCAN+rVV10 dielectric response of the bulk crystal in our DFT code (8 atoms): 21 s on 16 vCPUs (AMD EPYC)."]}